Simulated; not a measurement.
{"formula": "GaNpO4(OH)2", "space_group": "P-1", "property": "band gap", "method": {"name": "HSE06, without phonons or spin–orbit coupling, but for the values that name the coupling", "program": "dft", "known_error": "In our three tests on gaps that end in an empty f level, HSE06 without spin–orbit coupling lay 0 to 1.1 eV above the measured optical gap."}, "notes": ["The change that spin–orbit coupling makes to the gap is from HSE06 made self-consistent with it.", "Coordinates of k are in the reciprocal axes of the conventional cell."], "values": {"band_gap_eV": 2.96, "gap_type": "direct", "valence_top_at": "zone-boundary point k = (0.5, 0.5, 0)", "conduction_bottom_at": "zone-boundary point k = (0.5, 0.5, 0)", "least_direct_gap_eV": 2.96, "band_gap_with_spin_orbit_eV": 2.7, "least_direct_gap_with_spin_orbit_eV": 2.7}, "structure": {"cell": {"a": 4.95, "b": 5.015, "c": 5.457, "alpha": 62.92, "beta": 89.58, "gamma": 64.39}, "sites": [["Ga", "1a", 0, 0, 0], ["Np", "1f", 0.5, 0, 0.5], ["O", "2i", 0.0753, 0.544, 0.2281], ["O", "2i", 0.2577, 0.8593, 0.7449], ["O", "2i", 0.372, 0.8802, 0.2554], ["H", "2i", 0.111, 0.4718, 0.7901]], "relaxed_in": "r²SCAN", "starting_structure": "a calculated one from the Alexandria database"}, "ground_state": {"method": "r²SCAN", "program": "dft", "energy_above_hull_meV_per_atom": 84, "band_gap_eV": 1.18, "band_gap_with_spin_orbit_eV": 1.06, "magnetic_order": "none"}, "run_times": {"this_property": ["HSE06 single point with band energies, 2 runs (10 atoms): 32 s (48 k-points, bands at 1 k-point) and 86 s (150 k-points, bands at 6 k-points) on 16 vCPUs (Intel Xeon).", "HSE06+SOC single point with band energies (10 atoms, 48 k-points, bands at 1 k-point): 64 s on 16 vCPUs (AMD EPYC).", "Together these used 49 vCPU-minutes."]}}